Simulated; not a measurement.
{"formula": "Rb7H5Se", "space_group": "Cmcm", "property": "refractive index and optical absorption", "method": {"name": "r²SCAN+rVV10 by independent particles, moved to HSE06's gap, without excitons, local fields, phonons or spin–orbit coupling", "program": "dft", "known_error": "In our tests on 54 crystals with direct gaps over 1.2 eV, it missed the refractive index measured below the gap by 3% on average, while Abbe numbers were about a quarter too high, and absorption near the edge was often only half the measured."}, "notes": ["The onsets share the error of HSE06's gap. In our tests on 150 semiconductors to which it gave 1 to 4 eV, HSE06 missed the measured gap by 0.3 eV on average, and was up to about 1 eV too narrow in ionic ones.", "The remaining notes are on the crystal's structure and ground state.", "The gap in r²SCAN+rVV10 is typically 20 to 30% too narrow, by our tests."], "values": {"refractive_index_at_long_wavelengths": 1.71, "electronic_permittivity": 2.93, "refractive_index_at_589_nm": 1.78, "refractive_index_at_589_nm_by_polarisation": {"along a": 1.76, "along b": 1.8, "along c": 1.78}, "birefringence_at_long_wavelengths": 0.025, "birefringence_at_589_nm": 0.036, "abbe_number": 13, "onset_of_direct_absorption_at_1_per_μm_eV": 3.09, "onset_above_band_gap_eV": 0.05, "onset_of_direct_absorption_at_10_per_μm_eV": 3.83, "direct_absorption_at_589_nm_per_μm": 0, "efficiency_of_an_ideal_solar_cell_0.5_μm_thick_by_direct_absorption_percent": 2.3}, "structure": {"cell": {"a": 4.474, "b": 13.671, "c": 24.968}, "sites": [["Rb", "4c", 0, 0.4738, 0.25], ["Rb", "8f", 0, 0.0959, 0.611], ["Rb", "8f", 0, 0.182, 0.1708], ["Rb", "8f", 0, 0.3664, 0.5337], ["H", "4a", 0, 0, 0], ["H", "8f", 0, 0.2732, 0.0701], ["H", "8f", 0, 0.4587, 0.6401], ["Se", "4c", 0, 0.7982, 0.25]], "relaxed_in": "r²SCAN+rVV10", "starting_structure": "a calculated one from the Alexandria database"}, "ground_state": {"method": "r²SCAN+rVV10", "program": "dft", "energy_above_hull_meV_per_atom": 26, "magnetic_order": "none"}, "notes_on_the_results": {"notes": ["Every transition is moved up by 0.56 eV, which makes the least direct gap 3.07 eV, as in HSE06. That is also its band gap, to within 0.02 eV.", "The transition across r²SCAN+rVV10's least direct gap, at Γ, is weak: its Kane energy 2|p|²/m is 0.22 eV, as a mean over polarisations (0.66 along a, 0.00 along b and 0.00 along c). Several states lie at each end, and the Kane energy is summed over those at one end. The first transition at that point whose mean Kane energy is 1 eV or more lies 0.78 eV higher.", "Some polarisation reaches 1 per μm at 3.07 eV, and at 3.81 eV all of them do, a spread of 0.75 eV. By axis, it is first reached at 3.07 eV along a, 3.78 eV along b and 3.66 eV along c. In between, the strongest absorption falls back to 0.70 per μm, at 3.65 eV.", "Up to 10 eV, the mean ε₂, smoothed by 0.1 eV, has peaks of 3.0 at 5.0 eV, 1.9 at 7.3 eV and 1.9 at 8.4 eV.", "Sunlight (AM1.5G) offers 1.6 mA/cm² above the band gap of 3.05 eV, of which a film 500 nm thick on a mirror, with no reflection at its front, absorbs 0.9. With only the radiative loss of a perfect absorber with that gap, a film's efficiency would be 2.3%."]}, "run_times": {"this_property": ["HSE06 single point with band energies (26 atoms, 15 k-points, bands at 5 k-points): 26 s on 32 vCPUs (Intel Xeon).", "r²SCAN+rVV10 single point with independent-particle optics (26 atoms, 40 k-points, 20-point k-mesh for the optics, 218 bands, k·p interpolation between the k-points): 34 s on 16 vCPUs (Intel Xeon).", "r²SCAN+rVV10 single point with independent-particle optics (26 atoms, 40 k-points, 1 k-point for the optics, 57 empty bands): 27 s on 16 vCPUs (Intel Xeon).", "Together these used 30 vCPU-minutes."]}}